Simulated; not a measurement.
{"formula": "Ca2NiIr4Ge3", "space_group": "P-4m2", "property": "electric field gradients and quadrupole couplings", "method": {"name": "r²SCAN", "program": "our DFT code", "known_error": "These runs use our DFT code's usual PAW data, as the ground state did."}, "notes": ["The gradients are for atoms at rest. Vzz is the tensor's principal value of largest size. A coupling is the size of eQVzz/h, for the isotope's tabulated quadrupole moment Q (Stone, IAEA, INDC(NDS)-0833, 2021). A site's number counts its element's sites in the structure's order.", "Spin–orbit coupling is left out, which can move the gradients at and beside Ir. In our tests it moved some heavy elements' by next to nothing, and Bi's in Bi₂Se₃ by over half.", "The gradients are those of the magnetic state, whose order, uneven filling of the orbitals or slight distortion can give a site a gradient or an asymmetry that the structure's symmetry forbids. Where it makes a site's atoms differ, the largest is given. An NQR line leaves out the hyperfine field of that order, which would split it."], "caution": "Some of these results are doubtful; see the notes after them.", "structure": {"cell": {"a": 4.148, "c": 10.151}, "sites": [["Ca", "2g", 0, 0.5, 0.2471], ["Ni", "1a", 0, 0, 0], ["Ir", "1c", 0.5, 0.5, 0.5], ["Ir", "1d", 0, 0, 0.5], ["Ir", "2g", 0, 0.5, 0.8708], ["Ge", "1b", 0.5, 0.5, 0], ["Ge", "2g", 0, 0.5, 0.6317]], "relaxed_in": "r²SCAN", "starting_structure": "a calculated one from the Alexandria database"}, "values": {"sites": {"Ca": {"Vzz_1e21_V_per_m2": -0.81, "asymmetry": 0.74, "isotope": "43Ca", "quadrupole_coupling_size_MHz": 0.795, "highest_NQR_line_MHz": 0.16}, "Ni": {"Vzz_1e21_V_per_m2": 1.27, "asymmetry": 0.0, "isotope": "61Ni", "quadrupole_coupling_size_MHz": 4.97, "highest_NQR_line_MHz": 2.48}, "Ir1": {"Vzz_1e21_V_per_m2": 21.5, "asymmetry": 0.0, "Vzz_axis": "along c", "isotope": "191Ir", "quadrupole_coupling_size_MHz": 424, "highest_NQR_line_MHz": 212}, "Ir2": {"Vzz_1e21_V_per_m2": 19.9, "asymmetry": 0.0, "Vzz_axis": "along c", "isotope": "191Ir", "quadrupole_coupling_size_MHz": 393, "highest_NQR_line_MHz": 196}, "Ir3": {"Vzz_1e21_V_per_m2": -14.9, "asymmetry": 0.28, "Vzz_axis": "along c (towards a neighbouring Ge)", "isotope": "191Ir", "quadrupole_coupling_size_MHz": 294, "highest_NQR_line_MHz": 149}, "Ge1": {"Vzz_1e21_V_per_m2": -2.57, "asymmetry": 0.0, "isotope": "73Ge", "quadrupole_coupling_size_MHz": 12.2, "highest_NQR_line_MHz": 2.03}, "Ge2": {"Vzz_1e21_V_per_m2": -6.1, "asymmetry": 0.01, "isotope": "73Ge", "quadrupole_coupling_size_MHz": 28.9, "highest_NQR_line_MHz": 4.82}}}, "ground_state": {"method": "r²SCAN", "program": "our DFT code", "energy_above_hull_meV_per_atom": 37, "magnetic_order": "ferromagnetic", "kind_of_order_is_decided_in_this_method": false}, "notes_on_the_results": {"notes": ["By Löwdin's projections in our DFT code, Ir1's d orbitals hold 8.13 electrons, and dxy + dx²−y² − (dxz + dyz)/2 − dz² is −0.19, with z along the axis of Vzz; Ir2's d orbitals hold 8.14 electrons, and dxy + dx²−y² − (dxz + dyz)/2 − dz² is −0.22, with z along the axis of Vzz; Ir3's d orbitals hold 8.22 electrons, and dxy + dx²−y² − (dxz + dyz)/2 − dz² is +0.07, with z along the axis of Vzz. These counts move charge from anions to cations, so they compare only between sites with like neighbours, and to about 0.03 electron. A positive imbalance makes Vzz more positive, but uneven p orbitals, which aren't counted, often outweigh it.", "The gradient at Ir1, Ir2 and Ir3 is less sure than the known error says.", "The gradient at Ni is less sure than the known error says. In our repeats of gradients over 0.3 × 10²¹ V/m² that passed our other checks, our DFT code's and VASP's sizes differed by over a quarter at 17 of 48 sites of Ni, against 4% of the sites of most other elements.", "At Ca, Ni, Ge1 and Ge2, a coarser mesh of k-points may change the gradient by up to a quarter, or by 0.04 × 10²¹ V/m² where it is small.", "The remaining notes are on the crystal's structure and ground state.", "The magnetic order is undecided, since the lowest states are too close to rank with confidence. DFT often gives a metal weak moments that the real one lacks, so this one's may not be real."]}, "run_times": {"this_property": ["Our DFT code, r²SCAN single point with electric field gradients (10 atoms, 2,250 k-points, spin-polarised): 2.4 min on 16 vCPUs (Intel Xeon).", "Our DFT code, r²SCAN single point with electric field gradients on a coarser k-mesh as a check (10 atoms, 1,024 k-points, spin-polarised): 3.2 min on 4 vCPUs (Intel Xeon).", "Our DFT code, r²SCAN single point (10 atoms, 576 k-points, spin-polarised): 70 s on 16 vCPUs (AMD EPYC).", "Together these used 70 vCPU-minutes."]}}